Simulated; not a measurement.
{"series": "dissociative adsorption, as the site's atoms change (reaction: Ge₂H₆(g) → GeH₃* + GeH₃*; crystal: Si; face: (001)-2×1; cover of the other sites: H; site: the two atoms of one dimer)", "what_changes": "the site's atoms", "about": "These values are gathered from the members' own records, and the series may have further members that aren't given here. A pair of members is compared in the methods that have both. The methods disagree on it if two put it in opposite orders, each by more than any stated margin, and it's otherwise too close to tell if one is within that margin. Signs are counted likewise. A percentage is null where the mean size is within the margin. Agreement between methods doesn't show that they're right.", "quantities": [{"quantity": "the barrier from the lowest earlier minimum on the surface to the saddle, in eV", "methods_and_checks": [{"for": ["at the two atoms of one dimer (bare Ge and bare Ge)", "at the two atoms of one dimer (bare Si and bare Ge)", "at the two atoms of one dimer (bare Si and bare Si)", "at the two atoms of one dimer (bare Si and bare Sn)"], "about": "Plane-wave PAW DFT on slabs in the DFT code, with no zero-point terms. A learned potential proposed the structures, r²SCAN+rVV10 converged them, and any other method is a single point on those. This sort of step missed our check against measurements. Against 3 measured activation energies of hydrides' and HCl's sticking on Si(001) and Ge(001), with zero-point terms added and the lowest of our mechanisms for each, r²SCAN+rVV10 was off by 0.33 eV on average (98% of their mean size), and too low in each. On the same structures the error was 0.26 eV (77%) in HSE06-D3(BJ), 0.21 eV (62%) in rev-vdW-DF2, 0.19 eV (57%) in RPBE. An apparent activation energy of sticking is only a rough measure of the saddle's energy from the gas. RPBE has no dispersion term, so can put a state that dispersion binds, as it does a large adsorbed molecule, far too high. The methods' agreement is therefore also counted without it."}, {"for": ["at the two atoms of one dimer (bare Si and bare As)", "at the two atoms of one dimer (bare Si and bare C)", "at the two atoms of one dimer (bare Si and bare Ga)", "at the two atoms of one dimer (bare Si and bare P)", "at the two atoms of one dimer (bare Si and bare Sb)"], "about": "Plane-wave PAW DFT on slabs in the DFT code, with no zero-point terms. A learned potential proposed the structures, r²SCAN+rVV10 converged them, and any other method is a single point on those. This sort of step missed our check against measurements. Against 3 measured activation energies of hydrides' and HCl's sticking on Si(001) and Ge(001), with zero-point terms added and the lowest of our mechanisms for each, r²SCAN+rVV10 was off by 0.33 eV on average (98% of their mean size), and too low in each. On the same structures the error was 0.26 eV (77%) in HSE06-D3(BJ), 0.21 eV (62%) in rev-vdW-DF2, 0.19 eV (57%) in RPBE. An apparent activation energy of sticking is only a rough measure of the saddle's energy from the gas. RPBE has no dispersion term, so can put a state that dispersion binds, as it does a large adsorbed molecule, far too high. The methods' agreement is therefore also counted without it. A value “on a cluster” is a hybrid's on the slab, corrected to the named method on a cluster that is cut from it, and so isn't independent of that hybrid's."}], "members": [{"member": "at the two atoms of one dimer (bare Ge and bare Ge)", "r²SCAN+rVV10": 0.55, "HSE06-D3(BJ)": 0.45, "rev-vdW-DF2": 0.54, "RPBE": 0.86, "ωB97M-V": 0.55}, {"member": "at the two atoms of one dimer (bare Si and bare As)", "r²SCAN+rVV10": 0.6, "HSE06-D3(BJ)": 0.7, "rev-vdW-DF2": 0.55, "RPBE": 0.5, "ωB97M-V on a cluster": 0.78}, {"member": "at the two atoms of one dimer (bare Si and bare C)", "note": "Its own record lists a doubt. Its reaction energy is for the product in which GeH₃ goes to the C atom and GeH₃ to the Si atom, and its other values are for a path on which GeH₃ goes to the Si atom and GeH₃ to the C atom.", "r²SCAN+rVV10": 0.57, "CCSD(T) on a cluster": 0.66, "HSE06-D3(BJ)": 0.51, "rev-vdW-DF2": 0.5, "RPBE": 0.74, "ωB97M-V": 0.61}, {"member": "at the two atoms of one dimer (bare Si and bare Ga)", "note": "Its own record lists a doubt. Its reaction energy is for the product in which GeH₃ goes to the Si atom and GeH₃ to the Ga atom, and its other values are for a path on which GeH₃ goes to the Ga atom and GeH₃ to the Si atom.", "r²SCAN+rVV10": 0.69, "HSE06-D3(BJ)": 0.74, "rev-vdW-DF2": 0.6, "RPBE": 0.57, "ωB97M-V on a cluster": 0.86}, {"member": "at the two atoms of one dimer (bare Si and bare Ge)", "note": "Its own record lists a doubt. Its reaction energy is for the product in which GeH₃ goes to the Ge atom and GeH₃ to the Si atom, and its other values are for a path on which GeH₃ goes to the Si atom and GeH₃ to the Ge atom.", "r²SCAN+rVV10": 0.74, "HSE06-D3(BJ)": 0.76, "rev-vdW-DF2": 0.69, "RPBE": 0.72, "ωB97M-V": 0.93}, {"member": "at the two atoms of one dimer (bare Si and bare P)", "r²SCAN+rVV10": 0.61, "HSE06-D3(BJ)": 0.69, "rev-vdW-DF2": 0.54, "RPBE": 0.47, "ωB97M-V on a cluster": 0.78}, {"member": "at the two atoms of one dimer (bare Si and bare Sb)", "note": "Other bonds changed too, so its value isn't this step's."}, {"member": "at the two atoms of one dimer (bare Si and bare Si)", "note": "No path was found."}, {"member": "at the two atoms of one dimer (bare Si and bare Sn)", "note": "No path was found."}], "agreement": {"margin": 0.03, "all methods but RPBE and ωB97M-V on a cluster and CCSD(T) on a cluster": {"on_each_member's_sign": {"agree": 6, "disagree": 0}, "on_each_pair's_order": {"agree": 9, "disagree": 1, "too_close_to_tell": 5}}, "all methods": {"on_each_member's_sign": {"agree": 6, "disagree": 0}, "on_each_pair's_order": {"agree": 4, "disagree": 8, "too_close_to_tell": 3}}, "HSE06-D3(BJ) against r²SCAN+rVV10": {"on_each_member's_sign": {"agree": 6, "disagree": 0}, "on_each_pair's_order": {"agree": 11, "disagree": 0, "too_close_to_tell": 4}, "mean_difference": 0.015, "mean_absolute_difference_as_percent_of_the_mean_size": 10.9, "mean_absolute_difference_in_changes_between_members_as_percent_of_their_mean_size": 109.8}, "rev-vdW-DF2 against r²SCAN+rVV10": {"on_each_member's_sign": {"agree": 6, "disagree": 0}, "on_each_pair's_order": {"agree": 10, "disagree": 0, "too_close_to_tell": 5}, "mean_difference": -0.0567, "mean_absolute_difference_as_percent_of_the_mean_size": 9.0, "mean_absolute_difference_in_changes_between_members_as_percent_of_their_mean_size": 36.4}, "ωB97M-V against r²SCAN+rVV10": {"on_each_member's_sign": {"agree": 3, "disagree": 0}, "on_each_pair's_order": {"agree": 2, "disagree": 0, "too_close_to_tell": 1}, "mean_difference": 0.0767, "mean_absolute_difference_as_percent_of_the_mean_size": 12.4, "mean_absolute_difference_in_changes_between_members_as_percent_of_their_mean_size": 100.0}, "RPBE against r²SCAN+rVV10": {"on_each_member's_sign": {"agree": 6, "disagree": 0}, "on_each_pair's_order": {"agree": 5, "disagree": 6, "too_close_to_tell": 4}, "mean_difference": 0.0167, "mean_absolute_difference_as_percent_of_the_mean_size": 22.9, "mean_absolute_difference_in_changes_between_members_as_percent_of_their_mean_size": 242.4}, "ωB97M-V on a cluster against r²SCAN+rVV10": {"on_each_member's_sign": {"agree": 3, "disagree": 0}, "on_each_pair's_order": {"agree": 2, "disagree": 0, "too_close_to_tell": 1}, "mean_difference": 0.173, "mean_absolute_difference_as_percent_of_the_mean_size": 27.4, "mean_absolute_difference_in_changes_between_members_as_percent_of_their_mean_size": 11.1}}}, {"quantity": "the largest rise on the whole way from the reactants to the products, any desorption included, in eV", "methods_and_checks": [{"for": ["at the two atoms of one dimer (bare Ge and bare Ge)", "at the two atoms of one dimer (bare Si and bare Ge)", "at the two atoms of one dimer (bare Si and bare Si)", "at the two atoms of one dimer (bare Si and bare Sn)"], "about": "Plane-wave PAW DFT on slabs in the DFT code, with no zero-point terms. A learned potential proposed the structures, r²SCAN+rVV10 converged them, and any other method is a single point on those. This sort of step missed our check against measurements. Against 3 measured activation energies of hydrides' and HCl's sticking on Si(001) and Ge(001), with zero-point terms added and the lowest of our mechanisms for each, r²SCAN+rVV10 was off by 0.33 eV on average (98% of their mean size), and too low in each. On the same structures the error was 0.26 eV (77%) in HSE06-D3(BJ), 0.21 eV (62%) in rev-vdW-DF2, 0.19 eV (57%) in RPBE. An apparent activation energy of sticking is only a rough measure of the saddle's energy from the gas. RPBE has no dispersion term, so can put a state that dispersion binds, as it does a large adsorbed molecule, far too high. The methods' agreement is therefore also counted without it."}, {"for": ["at the two atoms of one dimer (bare Si and bare As)", "at the two atoms of one dimer (bare Si and bare C)", "at the two atoms of one dimer (bare Si and bare Ga)", "at the two atoms of one dimer (bare Si and bare P)", "at the two atoms of one dimer (bare Si and bare Sb)"], "about": "Plane-wave PAW DFT on slabs in the DFT code, with no zero-point terms. A learned potential proposed the structures, r²SCAN+rVV10 converged them, and any other method is a single point on those. This sort of step missed our check against measurements. Against 3 measured activation energies of hydrides' and HCl's sticking on Si(001) and Ge(001), with zero-point terms added and the lowest of our mechanisms for each, r²SCAN+rVV10 was off by 0.33 eV on average (98% of their mean size), and too low in each. On the same structures the error was 0.26 eV (77%) in HSE06-D3(BJ), 0.21 eV (62%) in rev-vdW-DF2, 0.19 eV (57%) in RPBE. An apparent activation energy of sticking is only a rough measure of the saddle's energy from the gas. RPBE has no dispersion term, so can put a state that dispersion binds, as it does a large adsorbed molecule, far too high. The methods' agreement is therefore also counted without it. A value “on a cluster” is a hybrid's on the slab, corrected to the named method on a cluster that is cut from it, and so isn't independent of that hybrid's."}], "members": [{"member": "at the two atoms of one dimer (bare Ge and bare Ge)", "r²SCAN+rVV10": 0.55, "HSE06-D3(BJ)": 0.45, "rev-vdW-DF2": 0.54, "RPBE": 1.0, "ωB97M-V": 0.55}, {"member": "at the two atoms of one dimer (bare Si and bare As)", "r²SCAN+rVV10": 0.6, "HSE06-D3(BJ)": 0.7, "rev-vdW-DF2": 0.55, "RPBE": 0.87, "ωB97M-V on a cluster": 0.78}, {"member": "at the two atoms of one dimer (bare Si and bare C)", "note": "Its own record lists a doubt. Its reaction energy is for the product in which GeH₃ goes to the C atom and GeH₃ to the Si atom, and its other values are for a path on which GeH₃ goes to the Si atom and GeH₃ to the C atom.", "r²SCAN+rVV10": 0.57, "CCSD(T) on a cluster": 0.66, "HSE06-D3(BJ)": 0.51, "rev-vdW-DF2": 0.5, "RPBE": 0.94, "ωB97M-V": 0.61}, {"member": "at the two atoms of one dimer (bare Si and bare Ga)", "note": "Its own record lists a doubt. Its reaction energy is for the product in which GeH₃ goes to the Si atom and GeH₃ to the Ga atom, and its other values are for a path on which GeH₃ goes to the Ga atom and GeH₃ to the Si atom.", "r²SCAN+rVV10": 0.69, "HSE06-D3(BJ)": 0.74, "rev-vdW-DF2": 0.6, "RPBE": 0.78, "ωB97M-V on a cluster": 0.86}, {"member": "at the two atoms of one dimer (bare Si and bare Ge)", "note": "Its own record lists a doubt. Its reaction energy is for the product in which GeH₃ goes to the Ge atom and GeH₃ to the Si atom, and its other values are for a path on which GeH₃ goes to the Si atom and GeH₃ to the Ge atom.", "r²SCAN+rVV10": 0.74, "HSE06-D3(BJ)": 0.76, "rev-vdW-DF2": 0.69, "RPBE": 0.77, "ωB97M-V": 0.93}, {"member": "at the two atoms of one dimer (bare Si and bare P)", "r²SCAN+rVV10": 0.61, "HSE06-D3(BJ)": 0.69, "rev-vdW-DF2": 0.54, "RPBE": 0.84, "ωB97M-V on a cluster": 0.78}, {"member": "at the two atoms of one dimer (bare Si and bare Sb)", "note": "Other bonds changed too, so its value isn't this step's."}, {"member": "at the two atoms of one dimer (bare Si and bare Si)", "note": "No path was found."}, {"member": "at the two atoms of one dimer (bare Si and bare Sn)", "note": "No path was found."}], "agreement": {"margin": 0.03, "all methods but RPBE and ωB97M-V on a cluster and CCSD(T) on a cluster": {"on_each_member's_sign": {"agree": 6, "disagree": 0}, "on_each_pair's_order": {"agree": 9, "disagree": 1, "too_close_to_tell": 5}}, "all methods": {"on_each_member's_sign": {"agree": 6, "disagree": 0}, "on_each_pair's_order": {"agree": 0, "disagree": 13, "too_close_to_tell": 2}}, "HSE06-D3(BJ) against r²SCAN+rVV10": {"on_each_member's_sign": {"agree": 6, "disagree": 0}, "on_each_pair's_order": {"agree": 11, "disagree": 0, "too_close_to_tell": 4}, "mean_difference": 0.015, "mean_absolute_difference_as_percent_of_the_mean_size": 10.9, "mean_absolute_difference_in_changes_between_members_as_percent_of_their_mean_size": 109.8}, "rev-vdW-DF2 against r²SCAN+rVV10": {"on_each_member's_sign": {"agree": 6, "disagree": 0}, "on_each_pair's_order": {"agree": 10, "disagree": 0, "too_close_to_tell": 5}, "mean_difference": -0.0567, "mean_absolute_difference_as_percent_of_the_mean_size": 9.0, "mean_absolute_difference_in_changes_between_members_as_percent_of_their_mean_size": 36.4}, "ωB97M-V against r²SCAN+rVV10": {"on_each_member's_sign": {"agree": 3, "disagree": 0}, "on_each_pair's_order": {"agree": 2, "disagree": 0, "too_close_to_tell": 1}, "mean_difference": 0.0767, "mean_absolute_difference_as_percent_of_the_mean_size": 12.4, "mean_absolute_difference_in_changes_between_members_as_percent_of_their_mean_size": 100.0}, "RPBE against r²SCAN+rVV10": {"on_each_member's_sign": {"agree": 6, "disagree": 0}, "on_each_pair's_order": {"agree": 0, "disagree": 11, "too_close_to_tell": 4}, "mean_difference": 0.24, "mean_absolute_difference_as_percent_of_the_mean_size": 38.3, "mean_absolute_difference_in_changes_between_members_as_percent_of_their_mean_size": 225.8}, "ωB97M-V on a cluster against r²SCAN+rVV10": {"on_each_member's_sign": {"agree": 3, "disagree": 0}, "on_each_pair's_order": {"agree": 2, "disagree": 0, "too_close_to_tell": 1}, "mean_difference": 0.173, "mean_absolute_difference_as_percent_of_the_mean_size": 27.4, "mean_absolute_difference_in_changes_between_members_as_percent_of_their_mean_size": 11.1}}}, {"quantity": "the saddle's energy from the gas, in eV", "methods_and_checks": [{"for": ["at the two atoms of one dimer (bare Ge and bare Ge)", "at the two atoms of one dimer (bare Si and bare Ge)", "at the two atoms of one dimer (bare Si and bare Si)", "at the two atoms of one dimer (bare Si and bare Sn)"], "about": "Plane-wave PAW DFT on slabs in the DFT code, with no zero-point terms. A learned potential proposed the structures, r²SCAN+rVV10 converged them, and any other method is a single point on those. This sort of step missed our check against measurements. Against 3 measured activation energies of hydrides' and HCl's sticking on Si(001) and Ge(001), with zero-point terms added and the lowest of our mechanisms for each, r²SCAN+rVV10 was off by 0.33 eV on average (98% of their mean size), and too low in each. On the same structures the error was 0.26 eV (77%) in HSE06-D3(BJ), 0.21 eV (62%) in rev-vdW-DF2, 0.19 eV (57%) in RPBE. An apparent activation energy of sticking is only a rough measure of the saddle's energy from the gas. RPBE has no dispersion term, so can put a state that dispersion binds, as it does a large adsorbed molecule, far too high. The methods' agreement is therefore also counted without it."}, {"for": ["at the two atoms of one dimer (bare Si and bare As)", "at the two atoms of one dimer (bare Si and bare C)", "at the two atoms of one dimer (bare Si and bare Ga)", "at the two atoms of one dimer (bare Si and bare P)", "at the two atoms of one dimer (bare Si and bare Sb)"], "about": "Plane-wave PAW DFT on slabs in the DFT code, with no zero-point terms. A learned potential proposed the structures, r²SCAN+rVV10 converged them, and any other method is a single point on those. This sort of step missed our check against measurements. Against 3 measured activation energies of hydrides' and HCl's sticking on Si(001) and Ge(001), with zero-point terms added and the lowest of our mechanisms for each, r²SCAN+rVV10 was off by 0.33 eV on average (98% of their mean size), and too low in each. On the same structures the error was 0.26 eV (77%) in HSE06-D3(BJ), 0.21 eV (62%) in rev-vdW-DF2, 0.19 eV (57%) in RPBE. An apparent activation energy of sticking is only a rough measure of the saddle's energy from the gas. RPBE has no dispersion term, so can put a state that dispersion binds, as it does a large adsorbed molecule, far too high. The methods' agreement is therefore also counted without it. A value “on a cluster” is a hybrid's on the slab, corrected to the named method on a cluster that is cut from it, and so isn't independent of that hybrid's."}], "members": [{"member": "at the two atoms of one dimer (bare Ge and bare Ge)", "r²SCAN+rVV10": 0.05, "HSE06-D3(BJ)": -0.21, "rev-vdW-DF2": 0.07, "RPBE": 1.0, "ωB97M-V": -0.03}, {"member": "at the two atoms of one dimer (bare Si and bare As)", "r²SCAN+rVV10": 0.19, "HSE06-D3(BJ)": 0.06, "rev-vdW-DF2": 0.14, "RPBE": 0.87, "ωB97M-V on a cluster": 0.21}, {"member": "at the two atoms of one dimer (bare Si and bare C)", "note": "Its own record lists a doubt. Its reaction energy is for the product in which GeH₃ goes to the C atom and GeH₃ to the Si atom, and its other values are for a path on which GeH₃ goes to the Si atom and GeH₃ to the C atom.", "r²SCAN+rVV10": 0.18, "CCSD(T) on a cluster": 0.32, "HSE06-D3(BJ)": -0.09, "rev-vdW-DF2": 0.11, "RPBE": 0.94, "ωB97M-V": 0.18}, {"member": "at the two atoms of one dimer (bare Si and bare Ga)", "note": "Its own record lists a doubt. Its reaction energy is for the product in which GeH₃ goes to the Si atom and GeH₃ to the Ga atom, and its other values are for a path on which GeH₃ goes to the Ga atom and GeH₃ to the Si atom.", "r²SCAN+rVV10": 0.13, "HSE06-D3(BJ)": 0.0, "rev-vdW-DF2": 0.1, "RPBE": 0.78, "ωB97M-V on a cluster": 0.22}, {"member": "at the two atoms of one dimer (bare Si and bare Ge)", "note": "Its own record lists a doubt. Its reaction energy is for the product in which GeH₃ goes to the Ge atom and GeH₃ to the Si atom, and its other values are for a path on which GeH₃ goes to the Si atom and GeH₃ to the Ge atom.", "r²SCAN+rVV10": 0.19, "HSE06-D3(BJ)": 0.05, "rev-vdW-DF2": 0.18, "RPBE": 0.77, "ωB97M-V": 0.29}, {"member": "at the two atoms of one dimer (bare Si and bare P)", "r²SCAN+rVV10": 0.2, "HSE06-D3(BJ)": 0.06, "rev-vdW-DF2": 0.13, "RPBE": 0.84, "ωB97M-V on a cluster": 0.21}, {"member": "at the two atoms of one dimer (bare Si and bare Sb)", "note": "Other bonds changed too, so its value isn't this step's."}, {"member": "at the two atoms of one dimer (bare Si and bare Si)", "note": "No path was found."}, {"member": "at the two atoms of one dimer (bare Si and bare Sn)", "note": "No path was found."}], "agreement": {"margin": 0.03, "all methods but RPBE and ωB97M-V on a cluster and CCSD(T) on a cluster": {"on_each_member's_sign": {"agree": 3, "disagree": 2, "too_close_to_tell": 1}, "on_each_pair's_order": {"agree": 6, "disagree": 1, "too_close_to_tell": 8}}, "all methods": {"on_each_member's_sign": {"agree": 3, "disagree": 2, "too_close_to_tell": 1}, "on_each_pair's_order": {"agree": 0, "disagree": 11, "too_close_to_tell": 4}}, "HSE06-D3(BJ) against r²SCAN+rVV10": {"on_each_member's_sign": {"agree": 3, "disagree": 2, "too_close_to_tell": 1}, "on_each_pair's_order": {"agree": 8, "disagree": 1, "too_close_to_tell": 6}, "mean_difference": -0.178, "mean_absolute_difference_as_percent_of_the_mean_size": 113.8, "mean_absolute_difference_in_changes_between_members_as_percent_of_their_mean_size": 116.0}, "rev-vdW-DF2 against r²SCAN+rVV10": {"on_each_member's_sign": {"agree": 6, "disagree": 0}, "on_each_pair's_order": {"agree": 6, "disagree": 0, "too_close_to_tell": 9}, "mean_difference": -0.035, "mean_absolute_difference_as_percent_of_the_mean_size": 26.6, "mean_absolute_difference_in_changes_between_members_as_percent_of_their_mean_size": 69.1}, "ωB97M-V against r²SCAN+rVV10": {"on_each_member's_sign": {"agree": 2, "disagree": 0, "too_close_to_tell": 1}, "on_each_pair's_order": {"agree": 2, "disagree": 0, "too_close_to_tell": 1}, "mean_difference": 0.00667, "mean_absolute_difference_as_percent_of_the_mean_size": 42.9, "mean_absolute_difference_in_changes_between_members_as_percent_of_their_mean_size": 128.6}, "RPBE against r²SCAN+rVV10": {"on_each_member's_sign": {"agree": 6, "disagree": 0}, "on_each_pair's_order": {"agree": 3, "disagree": 5, "too_close_to_tell": 7}, "mean_difference": 0.71, "mean_absolute_difference_as_percent_of_the_mean_size": 453.2, "mean_absolute_difference_in_changes_between_members_as_percent_of_their_mean_size": 238.3}, "ωB97M-V on a cluster against r²SCAN+rVV10": {"on_each_member's_sign": {"agree": 3, "disagree": 0}, "on_each_pair's_order": {"agree": 0, "disagree": 0, "too_close_to_tell": 3}, "mean_difference": 0.04, "mean_absolute_difference_as_percent_of_the_mean_size": 23.1, "mean_absolute_difference_in_changes_between_members_as_percent_of_their_mean_size": 114.3}}}, {"quantity": "the adsorption energy, in eV", "methods_and_checks": [{"for": ["at the two atoms of one dimer (bare Ge and bare Ge)", "at the two atoms of one dimer (bare Si and bare Ge)", "at the two atoms of one dimer (bare Si and bare Si)", "at the two atoms of one dimer (bare Si and bare Sn)"], "about": "Plane-wave PAW DFT on slabs in the DFT code, with no zero-point terms. A learned potential proposed the structures, r²SCAN+rVV10 converged them, and any other method is a single point on those. This sort of step missed our check against measurements. Against 3 measured activation energies of hydrides' and HCl's sticking on Si(001) and Ge(001), with zero-point terms added and the lowest of our mechanisms for each, r²SCAN+rVV10 was off by 0.33 eV on average (98% of their mean size), and too low in each. On the same structures the error was 0.26 eV (77%) in HSE06-D3(BJ), 0.21 eV (62%) in rev-vdW-DF2, 0.19 eV (57%) in RPBE. An apparent activation energy of sticking is only a rough measure of the saddle's energy from the gas. RPBE has no dispersion term, so can put a state that dispersion binds, as it does a large adsorbed molecule, far too high. The methods' agreement is therefore also counted without it."}, {"for": ["at the two atoms of one dimer (bare Si and bare As)", "at the two atoms of one dimer (bare Si and bare C)", "at the two atoms of one dimer (bare Si and bare Ga)", "at the two atoms of one dimer (bare Si and bare P)"], "about": "Plane-wave PAW DFT on slabs in the DFT code, with no zero-point terms. A learned potential proposed the structures, r²SCAN+rVV10 converged them, and any other method is a single point on those. This sort of step missed our check against measurements. Against 3 measured activation energies of hydrides' and HCl's sticking on Si(001) and Ge(001), with zero-point terms added and the lowest of our mechanisms for each, r²SCAN+rVV10 was off by 0.33 eV on average (98% of their mean size), and too low in each. On the same structures the error was 0.26 eV (77%) in HSE06-D3(BJ), 0.21 eV (62%) in rev-vdW-DF2, 0.19 eV (57%) in RPBE. An apparent activation energy of sticking is only a rough measure of the saddle's energy from the gas. RPBE has no dispersion term, so can put a state that dispersion binds, as it does a large adsorbed molecule, far too high. The methods' agreement is therefore also counted without it. A value “on a cluster” is a hybrid's on the slab, corrected to the named method on a cluster that is cut from it, and so isn't independent of that hybrid's."}], "members": [{"member": "at the two atoms of one dimer (bare Ge and bare Ge)", "r²SCAN+rVV10": -0.5, "HSE06-D3(BJ)": -0.66, "rev-vdW-DF2": -0.47, "RPBE": 0.13, "ωB97M-V": -0.58}, {"member": "at the two atoms of one dimer (bare Si and bare As)", "r²SCAN+rVV10": -0.41, "HSE06-D3(BJ)": -0.64, "rev-vdW-DF2": -0.41, "RPBE": 0.37, "ωB97M-V on a cluster": -0.57}, {"member": "at the two atoms of one dimer (bare Si and bare C)", "note": "Its own record lists a doubt. Its reaction energy is for the product in which GeH₃ goes to the C atom and GeH₃ to the Si atom, and its other values are for a path on which GeH₃ goes to the Si atom and GeH₃ to the C atom.", "r²SCAN+rVV10": -0.38, "CCSD(T) on a cluster": -0.34, "HSE06-D3(BJ)": -0.6, "rev-vdW-DF2": -0.39, "RPBE": 0.21, "ωB97M-V": -0.43}, {"member": "at the two atoms of one dimer (bare Si and bare Ga)", "note": "Its own record lists a doubt. Its reaction energy is for the product in which GeH₃ goes to the Si atom and GeH₃ to the Ga atom, and its other values are for a path on which GeH₃ goes to the Ga atom and GeH₃ to the Si atom.", "r²SCAN+rVV10": -0.55, "HSE06-D3(BJ)": -0.74, "rev-vdW-DF2": -0.51, "RPBE": 0.21, "ωB97M-V on a cluster": -0.64}, {"member": "at the two atoms of one dimer (bare Si and bare Ge)", "note": "Its own record lists a doubt. Its reaction energy is for the product in which GeH₃ goes to the Ge atom and GeH₃ to the Si atom, and its other values are for a path on which GeH₃ goes to the Si atom and GeH₃ to the Ge atom.", "r²SCAN+rVV10": -0.55, "HSE06-D3(BJ)": -0.7, "rev-vdW-DF2": -0.51, "RPBE": 0.05, "ωB97M-V": -0.64}, {"member": "at the two atoms of one dimer (bare Si and bare P)", "r²SCAN+rVV10": -0.41, "HSE06-D3(BJ)": -0.63, "rev-vdW-DF2": -0.41, "RPBE": 0.37, "ωB97M-V on a cluster": -0.57}, {"member": "at the two atoms of one dimer (bare Si and bare Si)", "r²SCAN+rVV10": -0.52, "HSE06-D3(BJ)": -0.72, "rev-vdW-DF2": -0.52, "RPBE": 0.23}, {"member": "at the two atoms of one dimer (bare Si and bare Sn)", "r²SCAN+rVV10": -0.63, "HSE06-D3(BJ)": -0.8, "rev-vdW-DF2": -0.59, "RPBE": 0.17}], "agreement": {"margin": 0.03, "all methods but RPBE and ωB97M-V on a cluster and CCSD(T) on a cluster": {"on_each_member's_sign": {"agree": 8, "disagree": 0}, "on_each_pair's_order": {"agree": 19, "disagree": 0, "too_close_to_tell": 9}}, "all methods": {"on_each_member's_sign": {"agree": 0, "disagree": 8}, "on_each_pair's_order": {"agree": 14, "disagree": 6, "too_close_to_tell": 8}}, "HSE06-D3(BJ) against r²SCAN+rVV10": {"on_each_member's_sign": {"agree": 8, "disagree": 0}, "on_each_pair's_order": {"agree": 19, "disagree": 0, "too_close_to_tell": 9}, "mean_difference": -0.193, "mean_absolute_difference_as_percent_of_the_mean_size": 39.0, "mean_absolute_difference_in_changes_between_members_as_percent_of_their_mean_size": 35.3}, "rev-vdW-DF2 against r²SCAN+rVV10": {"on_each_member's_sign": {"agree": 8, "disagree": 0}, "on_each_pair's_order": {"agree": 21, "disagree": 0, "too_close_to_tell": 7}, "mean_difference": 0.0175, "mean_absolute_difference_as_percent_of_the_mean_size": 4.1, "mean_absolute_difference_in_changes_between_members_as_percent_of_their_mean_size": 24.2}, "ωB97M-V against r²SCAN+rVV10": {"on_each_member's_sign": {"agree": 3, "disagree": 0}, "on_each_pair's_order": {"agree": 3, "disagree": 0}, "mean_difference": -0.0733, "mean_absolute_difference_as_percent_of_the_mean_size": 15.4, "mean_absolute_difference_in_changes_between_members_as_percent_of_their_mean_size": 23.5}, "RPBE against r²SCAN+rVV10": {"on_each_member's_sign": {"agree": 0, "disagree": 8}, "on_each_pair's_order": {"agree": 16, "disagree": 3, "too_close_to_tell": 9}, "mean_difference": 0.711, "mean_absolute_difference_as_percent_of_the_mean_size": 144.1, "mean_absolute_difference_in_changes_between_members_as_percent_of_their_mean_size": 97.9}, "ωB97M-V on a cluster against r²SCAN+rVV10": {"on_each_member's_sign": {"agree": 3, "disagree": 0}, "on_each_pair's_order": {"agree": 2, "disagree": 0, "too_close_to_tell": 1}, "mean_difference": -0.137, "mean_absolute_difference_as_percent_of_the_mean_size": 29.9, "mean_absolute_difference_in_changes_between_members_as_percent_of_their_mean_size": 50.0}}}, {"quantity": "the reaction energy, in eV", "methods_and_checks": [{"for": ["at the two atoms of one dimer (bare Ge and bare Ge)", "at the two atoms of one dimer (bare Si and bare Ge)", "at the two atoms of one dimer (bare Si and bare Si)", "at the two atoms of one dimer (bare Si and bare Sn)"], "about": "Plane-wave PAW DFT on slabs in the DFT code, with no zero-point terms. A learned potential proposed the structures, r²SCAN+rVV10 converged them, and any other method is a single point on those. This sort of step missed our check against measurements. Against 3 measured activation energies of hydrides' and HCl's sticking on Si(001) and Ge(001), with zero-point terms added and the lowest of our mechanisms for each, r²SCAN+rVV10 was off by 0.33 eV on average (98% of their mean size), and too low in each. On the same structures the error was 0.26 eV (77%) in HSE06-D3(BJ), 0.21 eV (62%) in rev-vdW-DF2, 0.19 eV (57%) in RPBE. An apparent activation energy of sticking is only a rough measure of the saddle's energy from the gas. RPBE has no dispersion term, so can put a state that dispersion binds, as it does a large adsorbed molecule, far too high. The methods' agreement is therefore also counted without it."}, {"for": ["at the two atoms of one dimer (bare Si and bare As)", "at the two atoms of one dimer (bare Si and bare C)", "at the two atoms of one dimer (bare Si and bare Ga)", "at the two atoms of one dimer (bare Si and bare P)", "at the two atoms of one dimer (bare Si and bare Sb)"], "about": "Plane-wave PAW DFT on slabs in the DFT code, with no zero-point terms. A learned potential proposed the structures, r²SCAN+rVV10 converged them, and any other method is a single point on those. This sort of step missed our check against measurements. Against 3 measured activation energies of hydrides' and HCl's sticking on Si(001) and Ge(001), with zero-point terms added and the lowest of our mechanisms for each, r²SCAN+rVV10 was off by 0.33 eV on average (98% of their mean size), and too low in each. On the same structures the error was 0.26 eV (77%) in HSE06-D3(BJ), 0.21 eV (62%) in rev-vdW-DF2, 0.19 eV (57%) in RPBE. An apparent activation energy of sticking is only a rough measure of the saddle's energy from the gas. RPBE has no dispersion term, so can put a state that dispersion binds, as it does a large adsorbed molecule, far too high. The methods' agreement is therefore also counted without it. A value “on a cluster” is a hybrid's on the slab, corrected to the named method on a cluster that is cut from it, and so isn't independent of that hybrid's."}], "members": [{"member": "at the two atoms of one dimer (bare Ge and bare Ge)", "r²SCAN+rVV10": -2.24, "HSE06-D3(BJ)": -2.45, "rev-vdW-DF2": -1.95, "RPBE": -1.32, "ωB97M-V": -2.38}, {"member": "at the two atoms of one dimer (bare Si and bare As)", "note": "The program warned of one of its states in HSE06-D3(BJ).", "r²SCAN+rVV10": -0.53, "HSE06-D3(BJ)": -0.78, "rev-vdW-DF2": -0.54, "RPBE": 0.21}, {"member": "at the two atoms of one dimer (bare Si and bare C)", "note": "Its own record lists a doubt. Its reaction energy is for the product in which GeH₃ goes to the C atom and GeH₃ to the Si atom, and its other values are for a path on which GeH₃ goes to the Si atom and GeH₃ to the C atom.", "r²SCAN+rVV10": -2.26, "HSE06-D3(BJ)": -2.59, "rev-vdW-DF2": -2.13, "RPBE": -1.29, "ωB97M-V": -2.5}, {"member": "at the two atoms of one dimer (bare Si and bare Ga)", "note": "Its own record lists a doubt. Its reaction energy is for the product in which GeH₃ goes to the Si atom and GeH₃ to the Ga atom, and its other values are for a path on which GeH₃ goes to the Ga atom and GeH₃ to the Si atom. The program warned of one of its states in HSE06-D3(BJ).", "r²SCAN+rVV10": -1.33, "HSE06-D3(BJ)": -1.4, "rev-vdW-DF2": -1.4, "RPBE": -0.81}, {"member": "at the two atoms of one dimer (bare Si and bare Ge)", "note": "Its own record lists a doubt. Its reaction energy is for the product in which GeH₃ goes to the Ge atom and GeH₃ to the Si atom, and its other values are for a path on which GeH₃ goes to the Si atom and GeH₃ to the Ge atom.", "r²SCAN+rVV10": -2.43, "HSE06-D3(BJ)": -2.64, "rev-vdW-DF2": -2.17, "RPBE": -1.54, "ωB97M-V": -2.57}, {"member": "at the two atoms of one dimer (bare Si and bare P)", "note": "The program warned of one of its states in HSE06-D3(BJ).", "r²SCAN+rVV10": -0.79, "HSE06-D3(BJ)": -1.08, "rev-vdW-DF2": -0.79, "RPBE": 0.04}, {"member": "at the two atoms of one dimer (bare Si and bare Sb)", "note": "Other bonds changed too, so its value isn't this step's."}, {"member": "at the two atoms of one dimer (bare Si and bare Si)", "r²SCAN+rVV10": -2.68, "HSE06-D3(BJ)": -2.89, "rev-vdW-DF2": -2.49, "RPBE": -1.87}, {"member": "at the two atoms of one dimer (bare Si and bare Sn)", "r²SCAN+rVV10": -2.19, "HSE06-D3(BJ)": -2.38, "rev-vdW-DF2": -1.92, "RPBE": -1.34}], "agreement": {"margin": 0.03, "all methods but RPBE": {"on_each_member's_sign": {"agree": 8, "disagree": 0}, "on_each_pair's_order": {"agree": 26, "disagree": 0, "too_close_to_tell": 2}}, "all methods": {"on_each_member's_sign": {"agree": 6, "disagree": 2}, "on_each_pair's_order": {"agree": 25, "disagree": 1, "too_close_to_tell": 2}}, "HSE06-D3(BJ) against r²SCAN+rVV10": {"on_each_member's_sign": {"agree": 8, "disagree": 0}, "on_each_pair's_order": {"agree": 27, "disagree": 0, "too_close_to_tell": 1}, "mean_difference": -0.22, "mean_absolute_difference_as_percent_of_the_mean_size": 12.2, "mean_absolute_difference_in_changes_between_members_as_percent_of_their_mean_size": 9.4}, "rev-vdW-DF2 against r²SCAN+rVV10": {"on_each_member's_sign": {"agree": 8, "disagree": 0}, "on_each_pair's_order": {"agree": 26, "disagree": 0, "too_close_to_tell": 2}, "mean_difference": 0.133, "mean_absolute_difference_as_percent_of_the_mean_size": 8.4, "mean_absolute_difference_in_changes_between_members_as_percent_of_their_mean_size": 18.2}, "ωB97M-V against r²SCAN+rVV10": {"on_each_member's_sign": {"agree": 3, "disagree": 0}, "on_each_pair's_order": {"agree": 2, "disagree": 0, "too_close_to_tell": 1}, "mean_difference": -0.173, "mean_absolute_difference_as_percent_of_the_mean_size": 7.5, "mean_absolute_difference_in_changes_between_members_as_percent_of_their_mean_size": 52.6}, "RPBE against r²SCAN+rVV10": {"on_each_member's_sign": {"agree": 6, "disagree": 2}, "on_each_pair's_order": {"agree": 25, "disagree": 1, "too_close_to_tell": 2}, "mean_difference": 0.816, "mean_absolute_difference_as_percent_of_the_mean_size": 45.2, "mean_absolute_difference_in_changes_between_members_as_percent_of_their_mean_size": 16.5}}}]}